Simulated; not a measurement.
{"formula": "LiWSbO6", "space_group": "Pbcn", "property": "elastic stiffness", "method": {"name": "r²SCAN, from the stresses under strains of about 1% with the atoms relaxed, at 0 K", "program": "dft", "known_error": "In our tests of r²SCAN on semiconductors and insulators without moments, the bulk modulus was typically 6% from the measured one (167 crystals), and the shear modulus 4%, mostly too high (57)."}, "notes": ["The constants are the independent ones, in Voigt's notation, with x along a and y in the plane of a and b.", "The first three moduli are a polycrystal's, as Hill's means of Reuss's and Voigt's bounds, and they give the sound speeds and the Debye temperature. The hydrostatic bulk modulus is a single crystal's, in the limit of zero pressure. The minimum conductivity is Cahill's estimate of what vibrations alone would carry in the same solid fully disordered, at high temperature, and isn't the crystal's.", "An elastically stable crystal can still have unstable vibrations.", "The values leave out spin–orbit coupling.", "The remaining notes are on the crystal's structure and ground state.", "In a wide-gap oxide of Ti, V, Nb, Ta, Mo or W, the gap in r²SCAN is typically 0 to 15% below the measured edge of absorption, by our tests."], "values": {"bulk_modulus_GPa": 92.1, "shear_modulus_GPa": 59.7, "young_modulus_GPa": 147, "poisson_ratio": 0.23, "elastically_stable": true, "elastic_constants_GPa": {"C11": 155, "C12": 46.4, "C13": 55.3, "C22": 138, "C23": 57.2, "C33": 246, "C44": 69.0, "C55": 72.8, "C66": 40.8}, "density_g_per_cm3": 6.64, "hydrostatic_bulk_modulus_GPa": 89.2, "bulk_modulus_bounds_GPa": [89.2, 95.1], "shear_modulus_bounds_GPa": [57.6, 61.8], "universal_anisotropy_index": 0.43, "bulk_over_shear_modulus": 1.54, "young_moduli_along_x_y_z_GPa": [133, 117, 213], "linear_compressibilities_along_x_y_z_per_TPa": [4.27, 5.01, 1.94], "longitudinal_sound_speed_km_per_s": 5.09, "transverse_sound_speed_km_per_s": 3.0, "mean_sound_speed_km_per_s": 3.32, "debye_temperature_K": 440, "minimum_lattice_thermal_conductivity_W_per_m_K": 1.2}, "structure": {"cell": {"a": 4.683, "b": 17.485, "c": 4.992}, "sites": [["Li", "4c", 0, 0.0492, 0.25], ["W", "4c", 0, 0.3987, 0.25], ["Sb", "4c", 0, 0.7184, 0.25], ["O", "8d", 0.2047, 0.3646, 0.5584], ["O", "8d", 0.2431, 0.2933, 0.0777], ["O", "8d", 0.2475, 0.0415, 0.6047]], "relaxed_in": "r²SCAN", "starting_structure": "a calculated one from the Materials Project"}, "ground_state": {"method": "r²SCAN", "program": "dft", "energy_above_hull_meV_per_atom": 0, "magnetic_order": "none"}, "run_times": {"this_property": ["r²SCAN relaxation in a fixed cell for the elastic constants, 7 runs (36 atoms, 50 k-points): from 13 s (4 steps) to 79 s (7 steps) on 16 vCPUs, summing to 4.0 min."]}}